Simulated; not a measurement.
{"material": "amorphous SiO₂/largely crystalline HfO₂ with an oxide layer of 75% Tl and 25% Ti", "family": "dipole layers between amorphous silica and largely crystalline hafnia", "design": {"dopant": "Tl", "codopant": "Ti", "share": 25}, "added_cations_1e14_per_cm2": {"Ti": 1.81, "Tl": 5.44}, "method": "Learned potentials made this structure. NEP89 quenched the two films, and PET-MAD relaxed them, and then, with every mass set to 25 u, melted the middle of the stack at 5000 K, held it at 3200 K for 4.5 ps, cooled it to 1400 K in 9 ps and then to 100 K, and relaxed it. r²SCAN at 500 eV (PAW, Γ point, dipole correction) then relaxed it for up to 12 steps, towards 0.12 eV/Å. Atoms tagged 0 stayed where the potentials put them, and those tagged 2 moved as one body. The undoped stacks' and crystalline oxides' values were calculated beforehand in the DFT code, with the same PAW files. A threshold shift is the vacuum step of a blank, which is the same stack with a layer of HfO₂, less this stack's.", "check_against_measurements": "This method missed its check: for six elements, differences between mean shifts were 0.32 V off, where 0.25 was allowed and predicting no change gives 0.44. That supports a large change's direction, and not its size. The other quantities are unchecked. Measured with Ti alone, in other stacks: about +0.25 V for 1 nm of its oxide (Maeng et al., Applied Physics Letters 96, 082905, 2010). No measured shift was compared for Tl.", "limits": "There is no silicon channel, gate metal or fixed charge, and the layer was put at the interface by hand. The potentials have no explicit long-range electrostatics. PET-MAD's energies favour large dipoles more than r²SCAN's do, so it probably exaggerates differences between layers. The slab's free faces can set its gap. The melt's height is fixed by an assumed volume for each oxide, which the added thickness mostly repeats.", "note": "This is one small glass. Its step scatters from glass to glass by 0.6 to 1.2 V, depending on the layer, so only the mean of many is a prediction. A state's shares are as the DFT code divides it among the atoms, and another division would give other shares.", "zero_of_the_shifts": "The blank only adds HfO₂ to HfO₂, which should shift nothing, yet its vacuum step lies 0.26 ± 0.05 V from that of the stack with no layer, for an unknown cause. So the zero of these shifts is unsure by about that much, and those from the blank were mostly more negative than the measured ones.", "threshold_shift_of_all_cells_V": {"mean": -0.962, "standard_error": 0.072, "cells": 125, "mean_from_the_stack_with_no_layer": -0.69}, "r2SCAN": {"vacuum_step_hafnia_less_silica_eV": -1.436, "slab_gap_eV": 2.725, "highest_filled_state_shares": {"Si": 0.02, "O": 0.59, "Hf": 0.02, "Tl": 0.36, "Ti": 0.01}, "lowest_empty_state_shares": {"Si": 0.0, "O": 0.26, "Hf": 0.11, "Tl": 0.01, "Ti": 0.61}, "threshold_shift_V": -0.586, "largest_force_left_eV_per_angstrom": 0.107, "dopants": {"Ti": {"effective_coordination_number": 3.85, "oxygen_bond_angstrom": 1.826, "share_of_its_oxygens_on_Si": 0.25, "share_of_its_oxygens_on_Hf": 0.75}, "Tl": {"effective_coordination_number": 3.69, "oxygen_bond_angstrom": 2.612, "share_of_its_oxygens_on_Si": 0.5, "share_of_its_oxygens_on_Hf": 0.61}}, "Si_O_Si_bridges": 44, "oxygens_on_one_Si": 8, "O_O_bonds": 0}, "structure_from_the_learned_potentials": {"cell_angstrom": [10.5, 10.5, 29.0], "elements": "Si O Si O Si O Si Si O O O Si O Si O O O Si O O O O Si O Si O O O O Si O O O O O O Si Si Si Si Si O O O O O Si O O O O O O O O O Si O O O Si Si O O O Si O Si O O Si Si O O Hf Hf O O Hf O Hf O O O O Hf Hf O Hf O Hf O O Hf O O O O O Hf O Hf O O O O Hf O O O O Hf O O Hf O O Hf Hf O O Hf O Hf Hf O Hf O O O Hf O O O Hf O O O O O O Hf Hf O Tl O Tl O Ti O Tl O O Tl O Tl Ti Tl O", "tags": "010100001111110111111101100110010010111010000111100000100001010011010010121221122121122112221112211121211111221211112211122212121221221222121222111111111111111", "positions_angstrom": [[3.743, 9.258, 7.292], [4.737, 4.615, 10.338], [0.996, 9.025, 6.45], [5.005, 2.2, 13.487], [5.669, 6.847, 7.458], [3.729, 0.395, 7.505], [1.188, 6.043, 6.131], [9.689, 3.949, 5.9], [10.108, 8.607, 12.494], [2.186, 10.194, 10.409], [7.529, 2.884, 13.382], [7.073, 1.07, 10.216], [0.902, 7.887, 10.315], [1.06, 3.466, 10.611], [6.398, 7.084, 8.883], [8.095, 5.015, 14.903], [2.675, 3.153, 14.436], [8.249, 3.397, 14.764], [0.047, 4.546, 9.965], [6.533, 10.052, 10.573], [7.743, 2.467, 16.003], [2.448, 3.706, 9.784], [3.985, 4.706, 6.252], [6.306, 2.237, 11.132], [3.521, 1.825, 14.072], [5.349, 4.508, 5.326], [6.988, 3.467, 7.16], [5.707, 4.589, 12.586], [3.796, 1.822, 10.809], [10.188, 5.199, 8.565], [9.614, 4.097, 7.527], [10.057, 9.977, 10.155], [8.946, 6.193, 8.85], [3.477, 3.138, 6.491], [0.621, 1.937, 10.273], [4.702, 2.614, 8.572], [5.696, 5.596, 11.264], [9.973, 8.537, 10.91], [3.979, 3.207, 9.913], [4.295, 1.884, 7.188], [6.134, 2.977, 12.6], [2.595, 9.152, 6.143], [4.532, 5.652, 7.503], [8.241, 4.316, 5.194], [0.747, 9.041, 8.061], [1.938, 5.926, 13.672], [5.79, 8.98, 11.697], [8.491, 7.923, 10.552], [6.574, 9.081, 13.075], [8.18, 1.117, 6.156], [0.695, 7.567, 5.784], [9.844, 1.242, 8.165], [0.072, 10.287, 5.962], [0.232, 5.026, 5.313], [8.607, 1.42, 10.63], [2.716, 5.594, 5.727], [6.854, 4.629, 6.009], [5.634, 1.477, 6.376], [7.288, 1.22, 8.567], [4.316, 9.685, 11.699], [9.772, 1.103, 6.514], [3.277, 0.402, 11.408], [5.046, 8.304, 6.955], [3.22, 8.6, 8.685], [7.234, 5.562, 10.74], [7.756, 6.722, 9.739], [6.85, 6.189, 6.518], [1.755, 8.95, 9.384], [0.929, 5.877, 7.742], [10.278, 2.436, 5.716], [9.915, 1.023, 9.751], [7.044, 1.832, 7.071], [6.648, 9.614, 18.892], [3.154, 2.931, 21.793], [5.566, 0.96, 18.542], [1.905, 6.423, 23.38], [6.008, 4.677, 23.803], [8.852, 6.052, 17.621], [3.024, 9.837, 19.708], [0.758, 4.674, 23.806], [1.905, 2.925, 23.379], [4.456, 1.085, 20.171], [8.403, 2.924, 21.794], [9.264, 10.376, 17.783], [9.711, 4.728, 20.108], [9.817, 8.173, 22.275], [7.155, 2.925, 23.38], [4.088, 6.434, 18.18], [3.097, 2.991, 19.565], [0.761, 8.174, 23.8], [4.567, 8.177, 22.275], [5.682, 9.927, 21.99], [4.312, 4.62, 20.18], [5.589, 4.853, 18.625], [8.872, 0.01, 14.97], [0.76, 1.176, 23.802], [8.402, 6.428, 21.793], [9.673, 1.16, 20.223], [9.827, 2.993, 14.636], [5.429, 8.096, 18.223], [3.201, 4.679, 23.752], [8.462, 6.292, 19.616], [0.431, 6.422, 21.99], [4.788, 2.854, 18.276], [4.32, 8.232, 20.119], [1.093, 6.428, 18.336], [8.526, 10.072, 19.552], [1.768, 8.41, 19.629], [0.433, 2.926, 21.989], [3.152, 9.924, 21.792], [0.916, 1.117, 16.162], [9.818, 4.673, 22.276], [1.851, 4.514, 19.682], [6.236, 4.956, 16.761], [9.389, 1.269, 16.35], [2.258, 3.307, 17.53], [8.452, 1.179, 23.751], [1.904, 9.924, 23.377], [0.577, 4.568, 17.845], [2.314, 1.091, 18.768], [6.451, 7.636, 16.538], [9.818, 1.176, 22.276], [6.01, 1.175, 23.805], [7.154, 6.426, 23.378], [8.722, 2.913, 19.638], [3.202, 8.175, 23.75], [2.625, 6.515, 19.618], [3.202, 1.177, 23.745], [4.25, 9.871, 17.998], [8.449, 4.676, 23.748], [4.567, 4.677, 22.276], [7.27, 4.345, 19.507], [8.453, 8.176, 23.752], [8.402, 9.927, 21.794], [1.071, 4.269, 14.114], [5.681, 2.926, 21.991], [3.152, 6.426, 21.793], [6.01, 8.178, 23.802], [7.321, 1.503, 19.198], [0.429, 9.924, 21.99], [5.434, 7.255, 11.473], [4.57, 1.175, 22.274], [7.156, 9.926, 23.381], [5.681, 6.428, 21.988], [4.098, 5.749, 14.81], [2.805, 0.858, 12.936], [0.409, 8.277, 16.996], [9.763, 2.96, 17.941], [2.392, 1.598, 16.895], [1.003, 3.626, 12.182], [1.888, 8.245, 13.471], [3.651, 1.131, 15.553], [0.688, 4.941, 15.978], [10.277, 0.881, 13.021], [6.546, 6.712, 19.184], [8.57, 8.125, 14.188], [7.522, 6.087, 16.315], [6.372, 10.407, 15.154], [9.212, 8.169, 19.988]]}, "structure_after_r2SCAN": {"cell_angstrom": [10.5, 10.5, 29.0], "elements": "Si O Si O Si O Si Si O O O Si O Si O O O Si O O O O Si O Si O O O O Si O O O O O O Si Si Si Si Si O O O O O Si O O O O O O O O O Si O O O Si Si O O O Si O Si O O Si Si O O Hf Hf O O Hf O Hf O O O O Hf Hf O Hf O Hf O O Hf O O O O O Hf O Hf O O O O Hf O O O O Hf O O Hf O O Hf Hf O O Hf O Hf Hf O Hf O O O Hf O O O Hf O O O O O O Hf Hf O Tl O Tl O Ti O Tl O O Tl O Tl Ti Tl O", "tags": "010100001111110111111101100110010010111010000111100000100001010011010010121221122121122112221112211121211111221211112211122212121221221222121222111111111111111", "positions_angstrom": [[3.743, 9.258, 7.292], [4.744, 4.567, 10.4], [0.996, 9.025, 6.45], [5.11, 2.064, 13.467], [5.669, 6.847, 7.458], [3.729, 0.395, 7.505], [1.188, 6.043, 6.131], [9.689, 3.949, 5.9], [10.18, 8.466, 12.454], [2.177, 10.167, 10.403], [7.624, 2.677, 13.336], [7.105, 1.026, 10.205], [0.91, 7.831, 10.26], [1.092, 3.454, 10.584], [6.398, 7.084, 8.883], [8.319, 4.722, 14.839], [2.833, 3.051, 14.388], [8.424, 3.095, 14.702], [0.066, 4.537, 9.959], [6.599, 10.0, 10.564], [7.961, 2.147, 15.931], [2.466, 3.681, 9.735], [3.985, 4.706, 6.252], [6.325, 2.191, 11.096], [3.633, 1.693, 14.049], [5.349, 4.508, 5.326], [6.988, 3.467, 7.16], [5.83, 4.492, 12.605], [3.798, 1.786, 10.794], [10.188, 5.199, 8.565], [9.614, 4.097, 7.527], [10.075, 9.94, 10.148], [8.946, 6.193, 8.85], [3.477, 3.138, 6.491], [0.631, 1.928, 10.267], [4.702, 2.614, 8.572], [5.752, 5.521, 11.298], [9.989, 8.482, 10.879], [3.987, 3.179, 9.92], [4.295, 1.884, 7.188], [6.223, 2.873, 12.59], [2.595, 9.152, 6.143], [4.532, 5.652, 7.503], [8.241, 4.316, 5.194], [0.747, 9.041, 8.061], [1.764, 5.852, 14.004], [5.828, 8.93, 11.672], [8.485, 7.9, 10.552], [6.566, 9.046, 13.073], [8.18, 1.117, 6.156], [0.695, 7.567, 5.784], [9.844, 1.242, 8.165], [0.072, 10.287, 5.962], [0.232, 5.026, 5.313], [8.63, 1.383, 10.628], [2.716, 5.594, 5.727], [6.854, 4.629, 6.009], [5.634, 1.477, 6.376], [7.288, 1.22, 8.567], [4.358, 9.626, 11.576], [9.772, 1.103, 6.514], [3.31, 0.349, 11.372], [5.046, 8.304, 6.955], [3.22, 8.6, 8.685], [7.261, 5.505, 10.706], [7.749, 6.703, 9.734], [6.85, 6.189, 6.518], [1.754, 8.932, 9.372], [0.929, 5.877, 7.742], [10.278, 2.436, 5.716], [9.934, 0.999, 9.75], [7.044, 1.832, 7.071], [6.83, 9.104, 18.839], [3.366, 2.404, 21.721], [5.746, 0.423, 18.458], [2.118, 5.896, 23.308], [6.221, 4.151, 23.732], [9.016, 5.639, 17.559], [3.192, 9.305, 19.651], [0.971, 4.147, 23.734], [2.118, 2.398, 23.308], [4.643, 0.57, 20.1], [8.616, 2.398, 21.722], [9.407, 9.891, 17.661], [9.924, 4.213, 19.984], [10.03, 7.646, 22.204], [7.368, 2.399, 23.308], [4.292, 5.914, 18.098], [3.33, 2.469, 19.525], [0.974, 7.647, 23.728], [4.78, 7.65, 22.203], [5.895, 9.4, 21.918], [4.537, 4.103, 20.109], [5.788, 4.336, 18.533], [8.945, -0.288, 14.872], [0.973, 0.649, 23.731], [8.615, 5.902, 21.721], [9.855, 0.631, 20.152], [9.989, 2.716, 14.488], [5.606, 7.599, 18.165], [3.414, 4.152, 23.68], [8.636, 5.801, 19.546], [0.644, 5.895, 21.918], [4.989, 2.341, 18.21], [4.523, 7.71, 20.046], [1.34, 5.915, 18.297], [8.737, 9.547, 19.438], [1.974, 7.86, 19.704], [0.646, 2.399, 21.917], [3.364, 9.398, 21.72], [1.043, 0.739, 16.034], [10.031, 4.147, 22.205], [2.073, 3.993, 19.708], [6.409, 4.502, 16.66], [9.537, 0.849, 16.33], [2.419, 2.815, 17.538], [8.665, 0.652, 23.679], [2.117, 9.397, 23.305], [0.755, 4.038, 17.974], [2.494, 0.572, 18.713], [6.595, 7.213, 16.449], [10.031, 0.649, 22.204], [6.222, 0.649, 23.733], [7.366, 5.9, 23.307], [8.874, 2.378, 19.582], [3.415, 7.649, 23.678], [2.854, 6.004, 19.578], [3.414, 0.65, 23.673], [4.418, 9.34, 17.926], [8.662, 4.15, 23.676], [4.78, 4.15, 22.204], [7.464, 3.846, 19.433], [8.666, 7.649, 23.68], [8.614, 9.4, 21.722], [1.125, 4.04, 14.147], [5.894, 2.399, 21.919], [3.365, 5.899, 21.721], [6.223, 7.652, 23.73], [7.5, 0.99, 19.094], [0.642, 9.398, 21.918], [5.485, 7.182, 11.49], [4.782, 0.649, 22.202], [7.368, 9.399, 23.309], [5.894, 5.901, 21.916], [4.136, 5.483, 14.971], [2.883, 0.752, 12.921], [0.693, 7.151, 16.355], [9.942, 2.421, 17.907], [2.506, 1.133, 16.864], [1.146, 3.648, 12.154], [2.113, 7.971, 13.05], [3.765, 0.912, 15.482], [0.769, 4.473, 16.096], [10.384, 0.635, 12.98], [6.73, 6.205, 19.107], [8.617, 7.876, 14.09], [7.668, 5.69, 16.277], [6.491, 10.16, 15.169], [9.394, 7.656, 19.927]]}, "run_times": ["melt and quench of 2 cells with the learned potential PET-MAD, 64 runs (159 atoms): 1,997 to 5,311 s each on 4 vCPUs (AMD EPYC, Intel Xeon).", "r²SCAN relaxation, 125 runs (159 atoms): 112 to 1,273 s each on 16 vCPUs (AMD EPYC, Intel Xeon).", "HSE06 single point, 4 runs (159 atoms): 459 to 720 s each on 16 vCPUs (AMD EPYC)."]}